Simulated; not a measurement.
{"formula": "Tl2Cr2VSe6", "space_group": "C2/m", "property": "magnetic ground state among collinear orders", "method": {"name": "r²SCAN", "program": "dft", "known_error": "On metals of V to Ni other than oxides and halides in our tests, it told rightly whether a magnet has a net moment or is an antiferromagnet in 82 of 96, made strong magnets' net moments 14% too large on average, and gave moments to 13 of 22 that have no magnetic order. Its competing phases and elements may have used any of our builds. Put on one zero, their energies agreed within 0.13 meV per atom in nine of ten, but about one magnetic run in fifty ended in another state."}, "notes": ["The moments are spins alone, and a site's is that within a sphere whose radius is about 0.4 of its atom's shortest bond.", "A label such as Se1 counts that element's sites, in the structure's order.", "The values with spin–orbit coupling rest on a further run, with no atom moved and the spins started along c. All the others leave it out.", "The polarisation is averaged over about 0.1 eV.", "Moments that are too large can reverse the polarisation's sign, as they do in iron.", "In our tests r²SCAN made most magnetic metals' net moments too large, a few by over half. A weak moment can be several times too large, and even a large one may not be real.", "Without a U, r²SCAN can turn an insulating sulfide or selenide with moments into a metal, as r²SCAN did GaV₄S₈ in our tests, though most such metals had no gap in HSE06 either."], "caution": "Some of these results are doubtful; see the notes after them.", "values": {"magnetic_order": "ferromagnetic", "kind_of_order_is_decided_in_this_method": true, "net_moment_μB_per_formula_unit": 7.16, "magnetisation_T": 0.31, "site_moments_μB": {"Cr": 2.91, "V": 1.68, "Se1": -0.13, "Se2": -0.14}, "spin_polarisation_at_fermi_level_percent": 77, "with_spin_orbit": {"sizes_of_spin_moments_μB": {"Cr": 2.91, "V": 1.7}, "net_spin_moment_μB_per_formula_unit": 7.21}, "without_it_on_the_same_k_points": {"sizes_of_spin_moments_μB": {"Cr": 2.91, "V": 1.69}, "net_spin_moment_μB_per_formula_unit": 7.19}, "list_of_orders": [{"order": "parallel spins", "energy_meV_per_magnetic_atom": 0}, {"order": "spins opposed in none of the Cr–V pairs at 3.62 Å, none of the Cr–Cr pairs at 3.67 Å and half at 7.85 Å", "energy_meV_per_magnetic_atom": 7.5}, {"order": "spins opposed in none of the Cr–V pairs at 3.62 Å, none of the Cr–Cr pairs at 3.67 Å and all at 7.85 Å", "energy_meV_per_magnetic_atom": 15.4}, {"order": "spins opposed in all of the Cr–V pairs at 3.62 Å, all of the Cr–Cr pairs at 3.67 Å and all at 7.85 Å", "energy_meV_per_magnetic_atom": 54}, {"order": "Cr opposed to V (spins opposed in all of the Cr–V pairs at 3.62 Å, none of the Cr–Cr pairs at 3.67 Å and none at 7.85 Å)", "energy_meV_per_magnetic_atom": 63}]}, "structure": {"cell": {"a": 6.458, "b": 11.02, "c": 7.875, "beta": 105.94}, "sites": [["Tl", "4g", 0, 0.1643, 0], ["Cr", "4h", 0, 0.3288, 0.5], ["V", "2c", 0, 0, 0.5], ["Se", "4i", 0.2758, 0, 0.3187], ["Se", "8j", 0.232, 0.165, 0.685]], "relaxed_in": "r²SCAN", "starting_structure": "a calculated one from the Alexandria database"}, "ground_state": {"method": "r²SCAN", "program": "dft", "energy_above_hull_meV_per_atom": 33}, "notes_on_the_results": {"notes": ["By their coarse meshes of k-points, the list's energies can be several meV off.", "This is the lowest state found from 14 collinear starts. The list's distances and energies, per Cr or V atom, are from rougher runs with fewer k-points, on the structure relaxed from parallel spins. With the two compared states relaxed and with the full k-points, the best other state of short period (spins opposed in none of the Cr–V pairs at 3.62 Å, none of Cr–Cr at 3.67 Å and all at 7.85 Å) lies 13.4 meV per Cr or V atom higher. An order that turns over less often, as with two layers up and two down, or unevenly, as with one spin in four, lies closer to parallel spins, at +6.6 meV per Cr or V atom with the full k-points, but isn't counted as the best other state. The list leaves out further states, from +51 up."]}}